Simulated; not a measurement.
{"formula": "Cu3SbS4", "space_group": "P-43m", "property": "electric field gradients and quadrupole couplings", "method": {"name": "r²SCAN", "program": "dft", "known_error": "In our tests on 74 crystals, 83 quadrupole couplings of various elements lay typically 10% from the measured ones, and within 25% four times in five, though small ones can be far off."}, "notes": ["The gradients are for atoms at rest. Vzz is the tensor's principal value of largest size. A coupling is the size of eQVzz/h, for the isotope's tabulated quadrupole moment Q (Stone, IAEA, INDC(NDS)-0833, 2021).", "Spin–orbit coupling is left out, which can move the gradients at and beside Sb. In our tests it moved some heavy elements' by next to nothing, and Bi's in Bi₂Se₃ by over half.", "The remaining notes are on the crystal's structure and ground state.", "r²SCAN puts Cu's and Ag's filled d levels too high, so such a compound's gap is typically 0.6 to 1.1 eV too narrow, and can close."], "caution": "Some of these results are doubtful; see the notes after them.", "structure": {"cell": {"a": 5.371}, "sites": [["Cu", "3c", 0, 0.5, 0.5], ["Sb", "1a", 0, 0, 0], ["S", "4e", 0.2636, 0.2636, 0.2636]], "relaxed_in": "r²SCAN", "starting_structure": "a calculated one from the Alexandria database"}, "values": {"sites": {"Cu": {"Vzz_1e21_V_per_m2": 2.81, "asymmetry": 0.0, "Vzz_axis": "along ⟨100⟩", "isotope": "63Cu", "quadrupole_coupling_size_MHz": 14.9, "highest_NQR_line_MHz": 7.47}, "Sb": {"Vzz_1e21_V_per_m2": 0.0}, "S": {"Vzz_1e21_V_per_m2": 15.7, "asymmetry": 0.0, "isotope": "33S", "quadrupole_coupling_size_MHz": 26.3, "highest_NQR_line_MHz": 13.1}}}, "ground_state": {"method": "r²SCAN", "program": "dft", "energy_above_hull_meV_per_atom": 18, "magnetic_order": "none"}, "notes_on_the_results": {"notes": ["Among the atoms of Cu, Vzz lies along 3 different directions.", "By Löwdin's projections, Cu's d orbitals hold 9.75 electrons, and dxy + dx²−y² − (dxz + dyz)/2 − dz² is +0.06, with z along the axis of Vzz. These counts move charge from anions to cations, so they compare only between sites with like neighbours, and to about 0.03 electron. A positive imbalance makes Vzz more positive, but uneven p orbitals, which aren't counted, often outweigh it.", "At S, a coarser mesh of k-points may change the gradient by up to a quarter, or by 0.04 × 10²¹ V/m² where it is small."]}, "run_times": {"this_property": ["r²SCAN single point with electric field gradients, 2 runs (8 atoms): 21 s (1,372 k-points) and 37 s (2,916 k-points) on 4 vCPUs (AMD EPYC).", "r²SCAN single point (8 atoms, 9×9×9 k-mesh): 18 s on 4 vCPUs (AMD EPYC).", "Together these used 5.1 vCPU-minutes."]}}